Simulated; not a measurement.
{"formula": "C12H16B2Mg", "space_group": "P2_1/c", "property": "spin–orbit splittings at the band edges", "method": {"name": "r²SCAN with spin–orbit coupling", "program": "dft", "known_error": "In our tests on 11 semiconductors with no atom heavier than tellurium, r²SCAN's split-off energies were typically 5% under the measured ones (in Carrier and Wei, arXiv:cond-mat/0403409), while its gaps are usually too narrow, and its spin splittings have had only one test against measurement (Sakano et al., arXiv:1205.3005)."}, "notes": ["The bands, and so the gap, were made self-consistent with spin–orbit coupling, with no atom moved.", "The crystal has an inversion, which with time reversal keeps every level twofold, so no band's spins are split.", "Coordinates of k are in the reciprocal axes of the conventional cell.", "The remaining notes are on the crystal's structure and ground state.", "In a crystal of molecules, the gap in r²SCAN+rVV10 was typically 35 to 45% narrower than by G₀W₀ in our tests."], "structure": {"cell": {"a": 6.411, "b": 8.165, "c": 11.44, "beta": 101.41}, "sites": [["Mg", "2a", 0, 0, 0], ["B", "4e", 0.2098, 0.2437, 0.9802], ["C", "4e", 0.0249, 0.7138, 0.0272], ["C", "4e", 0.0709, 0.0532, 0.8043], ["C", "4e", 0.1393, 0.6056, 0.7], ["C", "4e", 0.1847, 0.7207, 0.6168], ["C", "4e", 0.2416, 0.112, 0.8906], ["C", "4e", 0.3954, 0.1851, 0.5795], ["H", "4e", 0.0973, 0.5388, 0.2402], ["H", "4e", 0.078, 0.6293, 0.9655], ["H", "4e", 0.2672, 0.5554, 0.7664], ["H", "4e", 0.35, 0.7556, 0.6222], ["H", "4e", 0.3964, 0.0584, 0.8882], ["H", "4e", 0.372, 0.2158, 0.6693], ["H", "4e", 0.4001, 0.051, 0.5766], ["H", "4e", 0.5531, 0.2299, 0.5722]], "relaxed_in": "r²SCAN+rVV10", "starting_structure": "a measured one from the Crystallography Open Database"}, "values": {"r²SCAN_gap_without_the_coupling_eV": 3.43, "r²SCAN_gap_with_the_coupling_eV": 3.43, "valence_top_at": "zone-boundary point k = (0.5, 0, 0)", "conduction_bottom_at": "near k = (0.17, 0, −0.5)", "valence_spin_splitting_meV": 0, "valence_spin_splitting_coefficient_α_eV_Å": 0, "conduction_spin_splitting_meV": 0, "conduction_spin_splitting_coefficient_α_eV_Å": 0}, "ground_state": {"method": "r²SCAN+rVV10", "program": "dft", "energy_above_hull_meV_per_atom": 109, "magnetic_order": "none"}, "notes_on_the_results": {"notes": ["Without the coupling, neither edge is a threefold level that lies clear of the other bands, so no split-off energy is given.", "The remaining notes are on the crystal's structure and ground state.", "Its volume ends 8% smaller than in the measured structure from which it began. The calculation leaves out thermal and zero-point expansion."]}, "run_times": {"this_property": ["r²SCAN single point, 2 runs (62 atoms): 7 s (16 k-points) and 10 s (72 k-points) on 16 vCPUs (AMD EPYC).", "r²SCAN single point with band energies, 3 runs (62 atoms, 16 k-points): from 6 s (bands at 11 k-points) to 14 s (bands at 70 k-points) on 16 vCPUs, summing to 32 s.", "r²SCAN+SOC single point with band energies (62 atoms, 16 k-points, with a search for the band edges over many further k-points): 27 s on 16 vCPUs (Intel Xeon).", "Together these used 20 vCPU-minutes."]}}